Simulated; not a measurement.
{"formula": "Sr2NdBiO6", "space_group": "P2_1/c", "property": "phonon spectrum", "method": {"name": "harmonic phonons by finite displacements in r²SCAN", "program": "Our DFT code for the forces and phonopy 4.13 for the interpolation, with our own scripts for the force constants and sums", "known_error": "In our tests of r²SCAN on insulators without moments, the highest optical frequency at Γ, without any longitudinal shift, was typically 1.3% from the measured one (91 crystals) and the entropy at 298 K 1.2% (62), with nine in ten within about 6 and 4%, but one soft polar mode was 30% too low."}, "notes": ["The force constants are from frozen waves at 8 distinct wavevectors, on a superlattice that is at least 11 Å across.", "The LO–TO splitting is from Born charges and ε∞ found by perturbation theory in our DFT code with r²SCAN.", "The sums over the modes are given whether or not the crystal survives to each temperature, and leave out anharmonicity and thermal expansion.", "The sums also lack the part of the 4f electrons that are held in the core.", "An instability between the calculated wavevectors could be missed, as could a weak one to a uniform strain.", "The Debye temperature is that of a Debye spectrum with the same mean frequency, and can lie far from the usual one, which rests on the sound waves.", "The dispersion's lines are in the reciprocal axes of the conventional cell, and run from Γ up to the wave that doubles the primitive cell. A point with * is interpolated, which is least sure for the lowest branches, and can make a real mode imaginary. At ζ = 0 the longitudinal modes have their shift for that direction.", "Wavevectors q are in the reciprocal axes of the conventional cell.", "The vibrations are calculated without spin–orbit coupling, which can shift them with such heavy atoms.", "Our tests of these vibrations against measurement had no crystal with a partly filled 4f shell in the core.", "The remaining notes are on the crystal's structure and ground state.", "Nd is calculated as trivalent, with its 4f electrons held in the core, so their moment and levels are left out. Its PAW file is pslibrary's, regenerated with an added f projector that was set by agreement with VASP.", "The gap in r²SCAN is usually too narrow, but the 4f levels that are left out, above all Pr's and Tb's, can really lie inside a wide gap, and make the real one narrower still.", "The ground state's values with spin–orbit coupling are our DFT code's without it, plus the changes that VASP finds in r²SCAN, since our DFT code can't add it with our PAW files that hold 4f electrons in the core."], "caution": "The crystal's structure or ground state is in some doubt; see the notes after the results.", "values": {"has_imaginary_modes": false, "highest_frequency_cm-1": 644, "optical_frequencies_at_gamma_cm-1": [72, 77, 89, 93, 102, 103, 107, 111, 112, 113, 118, 125, 134, 141, 143, 147, 158, 161, 168, 176, 177, 181, 193, 196, 207, 208, 224, 225, 229, 257, 263, 264, 282, 288, 303, 311, 318, 326, 337, 345, 363, 365, 368, 403, 403, 495, 495, 498, 505, 507, 507, 507, 521, 525, 615, 642, 644], "frequencies_at_zone_boundary_cm-1": {"q = (0, 0, 1/2)": [49, 49, 55, 55, 81, 81, 98, 98, 102, 102, 116, 116, 126, 126, 129, 129, 142, 142, 151, 151, 158, 158, 182, 182, 191, 191, 196, 196, 224, 224, 228, 228, 257, 257, 277, 277, 299, 299, 317, 317, 350, 350, 359, 359, 387, 387, 393, 393, 490, 490, 504, 504, 507, 507, 523, 523, 614, 614, 643, 643], "q = (1/2, 0, 0)": [53, 61, 67, 71, 80, 84, 85, 92, 96, 100, 101, 104, 128, 131, 134, 138, 144, 148, 149, 153, 161, 161, 162, 171, 177, 189, 198, 200, 208, 221, 241, 245, 247, 254, 281, 290, 315, 316, 318, 319, 327, 334, 344, 352, 400, 400, 406, 411, 457, 463, 464, 469, 523, 532, 535, 537, 626, 626, 638, 639], "q = (1/2, 1/2, 1/2)": [57, 57, 64, 64, 90, 90, 94, 94, 94, 94, 102, 102, 107, 107, 121, 121, 145, 145, 152, 152, 166, 166, 166, 166, 191, 191, 191, 191, 235, 235, 250, 250, 257, 257, 288, 288, 308, 308, 314, 314, 334, 334, 337, 337, 403, 403, 408, 408, 497, 497, 504, 504, 507, 507, 517, 517, 623, 623, 640, 640], "q = (0, 1/2, 1/2)": [59, 59, 74, 74, 78, 78, 88, 88, 90, 90, 110, 110, 138, 138, 139, 139, 150, 150, 157, 157, 158, 158, 172, 172, 175, 175, 204, 204, 215, 215, 238, 238, 254, 254, 293, 293, 317, 317, 326, 326, 333, 333, 348, 348, 394, 394, 395, 395, 458, 458, 473, 473, 525, 525, 541, 541, 625, 625, 640, 640], "q = (1/2, 0, 1/2)": [65, 65, 73, 73, 79, 79, 87, 87, 95, 95, 101, 101, 128, 128, 134, 134, 142, 142, 144, 144, 170, 170, 174, 174, 179, 179, 198, 198, 228, 228, 229, 229, 260, 260, 277, 277, 316, 316, 318, 318, 327, 327, 348, 348, 401, 401, 411, 411, 463, 463, 497, 497, 505, 505, 534, 534, 627, 627, 638, 638], "q = (0, 1/2, 0)": [66, 66, 74, 74, 80, 80, 91, 91, 103, 103, 105, 105, 116, 116, 135, 135, 138, 138, 155, 155, 164, 164, 176, 176, 183, 183, 207, 207, 216, 216, 242, 242, 260, 260, 279, 279, 311, 311, 324, 324, 342, 342, 350, 350, 382, 382, 403, 403, 473, 473, 496, 496, 503, 503, 539, 539, 626, 626, 640, 640], "q = (1/2, 1/2, 0)": [67, 67, 76, 76, 84, 84, 91, 91, 92, 92, 101, 101, 109, 109, 117, 117, 139, 139, 157, 157, 162, 162, 175, 175, 189, 189, 193, 193, 237, 237, 255, 255, 260, 260, 282, 282, 305, 305, 313, 313, 336, 336, 339, 339, 400, 400, 409, 409, 478, 478, 501, 501, 515, 515, 524, 524, 624, 624, 639, 639]}, "dispersion_cm-1": {"(ζ, 0, 0)": {"ζ = 0": [0, 0, 0, 72, 82, 89, 93, 102, 103, 107, 111, 112, 118, 121, 125, 138, 141, 143, 147, 158, 164, 176, 177, 181, 189, 194, 196, 207, 208, 225, 229, 239, 257, 263, 264, 282, 294, 305, 311, 326, 337, 345, 363, 365, 368, 397, 403, 403, 495, 495, 499, 505, 507, 507, 516, 521, 615, 620, 642, 644], "ζ = 1/4*": [48, 52, 59, 75, 79, 82, 93, 93, 96, 103, 109, 112, 115, 127, 129, 132, 133, 145, 148, 155, 157, 167, 177, 182, 191, 195, 198, 199, 209, 226, 226, 246, 255, 261, 276, 284, 297, 305, 314, 324, 339, 340, 347, 359, 386, 403, 404, 408, 474, 474, 482, 485, 515, 522, 529, 530, 621, 624, 638, 643], "ζ = 1/2": [53, 61, 67, 71, 80, 84, 85, 92, 96, 100, 101, 104, 128, 131, 134, 138, 144, 148, 149, 153, 161, 161, 162, 171, 177, 189, 198, 200, 208, 221, 241, 245, 247, 254, 281, 290, 315, 316, 318, 319, 327, 334, 344, 352, 400, 400, 406, 411, 457, 463, 464, 469, 523, 532, 535, 537, 626, 626, 638, 639]}, "(0, ζ, 0)": {"ζ = 0": [0, 0, 0, 72, 77, 91, 93, 102, 104, 107, 111, 112, 113, 118, 125, 134, 143, 146, 152, 158, 161, 168, 177, 181, 188, 193, 196, 207, 209, 224, 225, 231, 257, 263, 281, 288, 303, 311, 318, 326, 331, 345, 363, 365, 366, 368, 403, 408, 495, 496, 498, 507, 507, 507, 518, 525, 615, 626, 642, 644], "ζ = 1/4*": [39, 44, 72, 79, 82, 87, 89, 93, 100, 103, 107, 108, 114, 121, 122, 132, 134, 144, 157, 160, 165, 166, 166, 182, 186, 192, 197, 209, 212, 222, 242, 244, 250, 251, 283, 285, 308, 310, 318, 329, 332, 339, 359, 362, 373, 374, 404, 406, 485, 486, 496, 498, 498, 508, 532, 534, 620, 626, 640, 644], "ζ = 1/2": [66, 66, 74, 74, 80, 80, 91, 91, 103, 103, 105, 105, 116, 116, 135, 135, 138, 138, 155, 155, 164, 164, 176, 176, 183, 183, 207, 207, 216, 216, 242, 242, 260, 260, 279, 279, 311, 311, 324, 324, 342, 342, 350, 350, 382, 382, 403, 403, 473, 473, 496, 496, 503, 503, 539, 539, 626, 626, 640, 640]}, "(0, 0, ζ)": {"ζ = 0": [0, 0, 0, 72, 85, 89, 96, 102, 103, 107, 111, 112, 118, 125, 125, 135, 141, 143, 147, 158, 168, 176, 177, 181, 184, 196, 200, 207, 208, 225, 229, 240, 257, 263, 264, 282, 289, 311, 318, 326, 337, 345, 363, 365, 368, 380, 403, 403, 495, 495, 502, 505, 507, 507, 521, 524, 613, 615, 642, 644], "ζ = 1/4*": [26, 29, 54, 66, 75, 81, 95, 97, 105, 108, 114, 120, 122, 128, 130, 132, 138, 140, 142, 158, 160, 175, 177, 183, 186, 194, 195, 204, 216, 225, 227, 236, 257, 260, 268, 286, 287, 309, 316, 322, 344, 346, 361, 365, 373, 384, 398, 401, 492, 493, 503, 505, 507, 507, 521, 524, 613, 615, 642, 643], "ζ = 1/2": [49, 49, 55, 55, 81, 81, 98, 98, 102, 102, 116, 116, 126, 126, 129, 129, 142, 142, 151, 151, 158, 158, 182, 182, 191, 191, 196, 196, 224, 224, 228, 228, 257, 257, 277, 277, 299, 299, 317, 317, 350, 350, 359, 359, 387, 387, 393, 393, 490, 490, 504, 504, 507, 507, 523, 523, 614, 614, 643, 643]}}, "density_of_states": {"bin_width_cm-1": 40, "percent_of_modes": [0, 7, 15, 12, 12, 5, 6, 7, 8, 3, 4, 3, 7, 4, 0, 5, 2]}, "mean_frequency_cm-1": 272, "mean_frequency_by_element_cm-1": {"Sr": 128, "Nd": 147, "Bi": 163, "O": 359}, "debye_temperature_of_the_mean_frequency_K": 522, "widest_gap_cm-1": 72, "branch_groups": [{"branches": 48, "range_cm-1": [0, 411], "kinetic_energy_percent": {"O": 51, "Sr": 25, "Nd": 12, "Bi": 12}}, {"branches": 8, "range_cm-1": [457, 541], "kinetic_energy_percent": {"O": 98}}, {"branches": 2, "range_cm-1": [613, 629], "kinetic_energy_percent": {"O": 97}}, {"branches": 2, "range_cm-1": [636, 644], "kinetic_energy_percent": {"O": 98}}], "zero_point_energy_meV_per_atom": 50.6, "vibrational_free_energy_meV_per_atom": {"50 K": 50, "100 K": 48, "200 K": 34, "298 K": 12, "600 K": -95, "1000 K": -295}, "vibrational_entropy_J_per_K_mol_atoms": {"50 K": 2.3, "100 K": 7.7, "200 K": 17.8, "298 K": 25.7, "600 K": 41.5, "1000 K": 53.9}, "isochoric_heat_capacity_J_per_K_mol_atoms": {"50 K": 4.9, "100 K": 11.0, "200 K": 18.0, "298 K": 21.0, "600 K": 23.8, "1000 K": 24.5}, "isochoric_specific_heat_at_298_K_J_per_g_K": 0.337, "mean_on_site_force_constant_N_per_m": {"Sr": 103, "Nd": 228, "Bi": 469, "O": 144}, "rms_displacement_along_one_axis_at_298_K_Å": {"Sr": 0.092, "Nd": 0.07, "Bi": 0.058, "O": 0.1}, "rms_displacement_along_one_axis_at_0_K_Å": {"Sr": 0.042, "Nd": 0.032, "Bi": 0.026, "O": 0.062}, "rms_displacement_by_axis_at_298_K_Å": {"Sr": {"a": 0.091, "b": 0.087, "c": 0.094}, "Nd": {"a": 0.071, "b": 0.068, "c": 0.073}, "Bi": {"a": 0.059, "b": 0.057, "c": 0.058}, "O": {"a": 0.098, "b": 0.098, "c": 0.102}}}, "structure": {"cell": {"a": 5.962, "b": 6.133, "c": 10.38, "beta": 124.77}, "sites": [["Sr", "4e", 0.263, 0.048, 0.7495], ["Nd", "2a", 0, 0, 0], ["Bi", "2d", 0.5, 0, 0.5], ["O", "4e", 0.1618, 0.0416, 0.2649], ["O", "4e", 0.2677, 0.6911, 0.0518], ["O", "4e", 0.3722, 0.217, 0.0583]], "relaxed_in": "r²SCAN", "starting_structure": "a measured one from the Crystallography Open Database"}, "ground_state": {"method": "r²SCAN", "program": "our DFT code", "energy_above_hull_meV_per_atom": 0, "magnetic_order_without_4f_moments": "none"}, "notes_on_the_results": {"notes": ["The optical frequencies at Γ are without the shift of the longitudinal modes, which takes none above the highest.", "The zone's boundary is listed only where a wave doubles the cell. The softest mode there has 28% of its kinetic energy on Bi, 28% on Sr, 27% on Nd and 16% on O, and moves the atoms mostly along a.", "The remaining notes are on the crystal's structure and ground state.", "Learned potentials relaxed some other structures of this formula and put them higher, and DFT didn't calculate them, so one may still be lower."]}, "run_times": {"this_property": ["Our DFT code, r²SCAN single point (20 atoms, 64 k-points): 23 s on 4 vCPUs (AMD EPYC).", "Our DFT code, r²SCAN single point, 144 runs: from 11 s (20 atoms, 64 k-points) to 60 s (40 atoms, 32 k-points) on 16 vCPUs, summing to 61 min.", "Our DFT code, r²SCAN DFPT permittivity and Born charges with their ground state (20 atoms, 60 k-points, 144-point k-mesh for the field's response in a reduced basis): 4.2 min on 16 vCPUs (AMD EPYC).", "phonopy, phonon spectrum and thermal properties from given force constants (20 atoms): 6 s on 4 vCPUs (AMD EPYC).", "phonopy, phonon density of states from given force constants (20 atoms): 3 s on 4 vCPUs (AMD EPYC).", "phonopy, phonon dispersion from given force constants (20 atoms): 2 s on 4 vCPUs (AMD EPYC).", "Together these used 18 vCPU-hours."]}}